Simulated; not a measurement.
{"molecule": "NiH2", "what": "How nickel dihydride ionises, takes up an electron and breaks into ions, in the gas", "formula": "H2Ni", "about": "Each species is calculated as one molecule in vacuum, in its lowest form found. Molecules are chosen to fill series, and some have never been made.", "series": ["The ions of MH2, in the gas", "The ions of NiHX, in the gas", "The ions of NiX2, in the gas", "The ions of NiCp₂₋ₙHₙ, in the gas", "The ions of Ni(MeCp)₂₋ₙHₙ, in the gas", "The ions of Ni(EtCp)₂₋ₙHₙ, in the gas", "The ions of NiH₂₋ₙFₙ, in the gas", "The ions of NiH₂₋ₙClₙ, in the gas", "The ions of NiH₂₋ₙBrₙ, in the gas", "The ions of NiH₂₋ₙIₙ, in the gas", "The ions of NiH₂₋ₙ(acac)ₙ, in the gas", "The ions of NiH₂₋ₙ(iPr-amd)ₙ, in the gas", "The ions of NiH₂₋ₙ(dmap)ₙ, in the gas", "The ions of NiH₂₋ₙ(dmamp)ₙ, in the gas", "Ions by the loss of H from MH2, in the gas", "Ions by the loss of H from NiHX, in the gas", "Ions by the loss of X from NiHX, in the gas", "Ions by the loss of X from NiX2, in the gas"], "method": {"program": "PySCF 2.15.1, with density fitting. Our own code converges most of its orbitals, by direct minimisation, moves the atoms, and does some of its sums in a faster order.", "structures": "Relaxed in ωB97X-D3(BJ) and def2-TZVP (def2-SVP on C and H past 12 atoms), with core potentials beyond Kr, and with diffuse s and p functions for an anion. Differences of its forces gave the harmonic vibrations. Hirshfeld's charges and spins rest on spherical, spin-restricted Hartree–Fock atoms in their ground configurations, with fractional fillings.", "search": "A neutral's shapes, conformers and spins were searched with the learned potential OrbMol-v2, and then with DFT. Each ion was relaxed in its likely spins, first in def2-SVP, from the neutral's structure, from forms that the potential proposed and, with up to 8 atoms, from stretched and bent ones. It's the lowest form that any start reached, even if its bonds changed. Other isomers weren't searched for, and may lie lower.", "energies": "Differences of single points on those structures, with all electrons and scalar relativity (X2C), in x2c-TZVPPall with diffuse s, p and d functions (on H, x2c-TZVPall with a diffuse s). Each electronic state is the lowest found in ωB97X-D3(BJ), and the other methods start from it. Open shells are unrestricted, and so is a singlet where that was found to lower it. The main method is ωB97M-V, whose VV10 term is added after convergence, and B2GP-PLYP is a double hybrid. Each species has the spin that is lowest in ωB97M-V, unless all three other functionals put another lower. PBE0, and r²SCAN more so, tend to spread a hole or an extra electron too widely, which makes such ions too stable. An anion counts only if it holds its electron, in ωB97M-V and at its own structure, since the energy of one that doesn't depends on the basis.", "CCSD(T)": "On BHandHLYP's determinant of the same state, in x2c-QZVPPall with diffuse s to f functions (on H, x2c-TZVPPall with diffuse s and p). The empty orbitals are cut to the natural ones with fillings over about 10⁻⁴, and MP2 adds the rest. The valence is correlated, with the outer core of groups 1 to 12 and the filled d shell of groups 13 and 14. It isn't extrapolated to a complete basis.", "shared_terms": "Every method's value includes the same spin–orbit shift, from two-component X2C with Boettger's screening, in a split-valence basis, with 30% exact and 70% non-collinear Slater exchange, whose spin part is scaled where a transition metal's spin would otherwise change. In tests that scaling itself lowered a state by up to 0.14 eV (2% of an ionisation energy), and which states had it isn't recorded. The shift can also miss much of a degenerate level's lowering, which matters most in small radicals of heavy metals. Adiabatic values and thresholds are for 0 K, with the same unscaled zero-point energies. Vertical ones have none. An affinity is positive where the anion lies below the neutral."}, "checks_against_measurements": ["On 24 measured vertical ionisation energies of transition metals' compounds (d⁰ and d¹⁰ halides and oxides, metallocenes and two carbonyls), ωB97M-V is off by a mean of 0.22 eV (2.3%), which passes the limit of 5% that was set beforehand, as do its trends. It had no case like this one, so this counts as unchecked.", "On 23 measured adiabatic ionisation energies of transition metals' compounds (small oxides, carbonyls, Cp compounds and three monofluorides), ωB97M-V is off by a mean of 0.22 eV (2.9%), which passes the limit of 5% that was set beforehand, as do its trends. It had no case like this one, so this counts as unchecked.", "On 36 measured adiabatic electron affinities of transition metals' compounds (mostly oxides and carbonyls, with only two halides), ωB97M-V is off by a mean of 0.20 eV (9.8%), which passes the limit of 12% that was set beforehand, as do its trends. It had no case like this one, so this counts as unchecked.", "On 14 measured vertical detachment energies (two thirds of them of metal halides' closed-shell anions), ωB97M-V is off by a mean of 0.13 eV (2.7%), but that is too few to judge. It gave no value for 1 more. Its mean signed error is -2.0%, and its largest is 0.22 eV. Its differences between related molecules are 17% off, and 5 of the 5 that are clearly not zero have the right sign. The other methods' mean errors are PBE0-D3(BJ) 11.1% on 14, r²SCAN-D4 15.0% on 14, B2GP-PLYP-D3(BJ) 5.4% on 14, CCSD(T) 1.2% on 14.", "On 16 measured thresholds of dissociative ionisation (of halomethanes, three hydrides and three carbonyls), ωB97M-V is off by a mean of 0.25 eV (2.1%), which passes the limit of 3% that was set beforehand, as do its trends. It had no case like this one, so this counts as unchecked.", "Vertical affinities and the other thresholds have no check of their own."], "check_of_the_search": "120 of these molecules, of up to 25 atoms, were drawn at random and calculated again from other starts, with twice the search. Of 63 main-group ones, 59 kept their ionisation energies and adiabatic affinity within 0.05 eV (about 0.5% of an ionisation energy), and in 1 a value changed by over 0.2 eV or only one search found the ion. Of 57 with a transition metal, 54 kept their ionisation energies and adiabatic affinity within 0.05 eV (about 0.5% of an ionisation energy), and in none a value changed by over 0.2 eV or only one search found the ion.", "check_in_a_second_code": "Psi4 1.11 repeated ωB97M-V's single points for 56 small molecules drawn at random, from its own first guess and with no search for the electronic state. Of 99 adiabatic ionisation energies and affinities, 88 agree within 0.02 eV (about 0.2% of an ionisation energy, or 1% of an affinity), and 9 differ by over 0.1 eV. In 8 of those Psi4's total energies are the higher, as they would be if it stopped in a higher state. The median difference is 0.3 meV. ", "doubts": ["Some of these results are doubtful; see the notes after them."], "ionisation": {"vertical_ionisation_energy": {"eV": {"ωB97M-V": 9.94, "PBE0-D3(BJ)": 9.8, "r²SCAN-D4": 9.8, "B2GP-PLYP-D3(BJ)": 9.84, "CCSD(T)": 9.74}, "agreement": "They agree on its sign, and span 0.20 eV (2% of ωB97M-V's).", "of_which_eV": {"spin–orbit": 0.0}}, "adiabatic_ionisation_energy": {"the_ion_is": "rearranged", "eV": {"ωB97M-V": 7.26, "PBE0-D3(BJ)": 7.37, "r²SCAN-D4": 7.93, "B2GP-PLYP-D3(BJ)": 6.69, "CCSD(T)": 7.19}, "agreement": "They agree on its sign, and span 1.24 eV (17% of ωB97M-V's).", "of_which_eV": {"zero-point": 0.14, "spin–orbit": -0.01}}, "the_ion's_relaxation_from_the_neutral's_structure_in_ωB97M-V_eV": -2.81, "the_orbital_that_is_emptied_in_ωB97M-V": {"percent_on": {"H 1s": 86, "Ni 3d": 9, "beyond the free atoms' filled and partly filled shells": 5}, "rms_radius_Å": 1.7, "without_that_electron_it_is_a": "doublet"}, "notes": ["NiH2⁺ has 1 new H–H contact at a bonding distance (0.78 Å).", "A spectrum is unlikely to show the adiabatic value, since that form is so unlike the neutral, and a barrier may lie between them.", "In the search's def2-SVP, the lowest form with the neutral's bonds is a quartet 3.0 eV higher, which may not be a minimum."]}, "attachment": {"vertical_electron_affinity": {"eV": {"ωB97M-V": 1.24, "PBE0-D3(BJ)": 1.19, "r²SCAN-D4": 1.25, "B2GP-PLYP-D3(BJ)": 1.72, "CCSD(T)": 1.46}, "agreement": "They agree on its sign, and span 0.53 eV (43% of ωB97M-V's).", "of_which_eV": {"spin–orbit": 0.0}}, "adiabatic_electron_affinity": {"eV": {"ωB97M-V": 1.81, "PBE0-D3(BJ)": 1.7, "r²SCAN-D4": 1.66, "B2GP-PLYP-D3(BJ)": 2.33, "CCSD(T)": 1.87}, "agreement": "They agree on its sign, and span 0.67 eV (37% of ωB97M-V's).", "of_which_eV": {"zero-point": -0.01, "spin–orbit": 0.01}}, "anion's_vertical_detachment_energy": {"eV": {"ωB97M-V": 1.83, "PBE0-D3(BJ)": 1.72, "r²SCAN-D4": 1.8, "B2GP-PLYP-D3(BJ)": 2.19, "CCSD(T)": 1.87}, "agreement": "They agree on its sign, and span 0.47 eV (26% of ωB97M-V's).", "of_which_eV": {"spin–orbit": 0.01}}, "the_ion's_relaxation_from_the_neutral's_structure_in_ωB97M-V_eV": -0.57, "the_extra_electron's_orbital_in_the_relaxed_anion_in_ωB97M-V": {"percent_on": {"Ni 3d": 66, "Ni 4s": 32}, "rms_radius_Å": 1.3, "without_that_electron_it_is_a": "triplet"}}, "breaking": {"a_threshold_is": "The least energy that an electron has to bring, for two parts at rest in their lowest forms. An ion can appear later than that, since no barrier or rate of breaking is calculated, and attachment happens only at the molecule's resonances, which aren't calculated either. A negative threshold means that the step gives out energy. To break a bond into neutrals or an ion pair, an electron usually has to excite the molecule first, which can take several eV more than the energy given. Only the breaks that are listed were calculated, and another, such as one within a ligand or the loss of H2 or HX, may need less.", "breaks": [{"parts": [{"species": "NiH", "name": "nickel monohydride", "spins": {"NiH": "doublet", "NiH⁺": "triplet", "NiH⁻": "triplet"}, "in_ωB97M-V_eV": {"adiabatic ionisation energy": 8.58, "adiabatic electron affinity": 0.34}}, {"species": "H", "name": "hydrogen atom", "spins": {"H": "doublet", "H⁺": "singlet", "H⁻": "singlet"}, "in_ωB97M-V_eV": {"adiabatic ionisation energy": 13.45, "adiabatic electron affinity": 0.76}}], "thresholds": [{"bond dissociation energy at 0 K": "NiH2 → NiH + H", "eV": {"ωB97M-V": 1.96, "PBE0-D3(BJ)": 1.96, "r²SCAN-D4": 2.21, "B2GP-PLYP-D3(BJ)": 2.2, "CCSD(T)": 1.92}, "agreement": "They agree on its sign, and span 0.29 eV (15% of ωB97M-V's).", "of_which_eV": {"zero-point": -0.15, "spin–orbit": -0.01}}, {"dissociative ionisation": "e⁻ + NiH2 → NiH⁺ + H + 2 e⁻", "eV": {"ωB97M-V": 10.54, "PBE0-D3(BJ)": 10.45, "r²SCAN-D4": 10.75, "B2GP-PLYP-D3(BJ)": 10.34, "CCSD(T)": 10.51}, "agreement": "They agree on its sign, and span 0.41 eV (4% of ωB97M-V's).", "of_which_eV": {"zero-point": -0.14, "spin–orbit": 0.0}, "dissociation_energy_of_NiH2⁺_into_these_in_ωB97M-V_eV": 3.28}, {"dissociative ionisation": "e⁻ + NiH2 → NiH + H⁺ + 2 e⁻", "eV": {"ωB97M-V": 15.41, "PBE0-D3(BJ)": 15.59, "r²SCAN-D4": 15.82, "B2GP-PLYP-D3(BJ)": 15.78, "CCSD(T)": 15.52}, "agreement": "They agree on its sign, and span 0.41 eV (3% of ωB97M-V's).", "of_which_eV": {"zero-point": -0.15, "spin–orbit": -0.01}, "dissociation_energy_of_NiH2⁺_into_these_in_ωB97M-V_eV": 8.15}, {"dissociative attachment": "e⁻ + NiH2 → NiH⁻ + H", "eV": {"ωB97M-V": 1.61, "PBE0-D3(BJ)": 1.49, "r²SCAN-D4": 1.61, "B2GP-PLYP-D3(BJ)": 1.82, "CCSD(T)": 1.49}, "agreement": "They agree on its sign, and span 0.33 eV (20% of ωB97M-V's).", "of_which_eV": {"zero-point": -0.17, "spin–orbit": -0.01}, "dissociation_energy_of_NiH2⁻_into_these_in_ωB97M-V_eV": 3.42}, {"dissociative attachment": "e⁻ + NiH2 → NiH + H⁻", "eV": {"ωB97M-V": 1.19, "PBE0-D3(BJ)": 1.37, "r²SCAN-D4": 1.54, "B2GP-PLYP-D3(BJ)": 1.69, "CCSD(T)": 1.2}, "agreement": "They agree on its sign, and span 0.50 eV (42% of ωB97M-V's).", "of_which_eV": {"zero-point": -0.15, "spin–orbit": -0.01}, "dissociation_energy_of_NiH2⁻_into_these_in_ωB97M-V_eV": 3.0}, {"ion pair": "e⁻ + NiH2 → NiH⁺ + H⁻ + e⁻", "eV": {"ωB97M-V": 9.78, "PBE0-D3(BJ)": 9.87, "r²SCAN-D4": 10.07, "B2GP-PLYP-D3(BJ)": 9.83, "CCSD(T)": 9.79}, "agreement": "They agree on its sign, and span 0.29 eV (3% of ωB97M-V's).", "of_which_eV": {"zero-point": -0.14, "spin–orbit": 0.0}}]}], "notes": ["In ωB97M-V the lowest dissociative ionisation here is e⁻ + NiH2 → NiH⁺ + H + 2 e⁻, at 10.54 eV. It's the lowest in the other methods too.", "In ωB97M-V the lowest dissociative attachment here is e⁻ + NiH2 → NiH + H⁻, at 1.19 eV. It's the lowest in the other methods too."]}, "structures": [{"species": "NiH2", "spin": "triplet", "⟨S²⟩_in_ωB97M-V": 2.01, "spins_relaxed": ["singlet", "triplet"], "electronic_energies_of_other_low_spins_over_this_one_eV": {"singlet": {"ωB97M-V": 0.17, "PBE0-D3(BJ)": 0.24, "r²SCAN-D4": 0.05, "B2GP-PLYP-D3(BJ)": -0.54}}, "starts_relaxed": {"by the learned potential": 18, "by DFT": 10}, "in_ωB97X-D3(BJ)": {"parts": [{"part": "Ni", "count": 1, "Hirshfeld_charge_e": 0.28, "Hirshfeld_spin": 1.77}, {"part": "H", "count": 2, "distances_Å": {"Ni–H": 1.539}, "Hirshfeld_charge_e": -0.14, "Hirshfeld_spin": 0.12}], "angles_degrees": {"H–Ni–H": [133]}, "zero_point_energy_eV": 0.264, "harmonic_wavenumbers_cm⁻¹": "626 1759 1867", "atoms_Å": "Ni 0.000 0.000 0.000; H -0.406 -1.485 0.023; H 1.169 0.776 0.633"}}, {"species": "NiH2⁺", "spin": "doublet", "⟨S²⟩_in_ωB97M-V": 0.75, "spins_relaxed": ["doublet", "quartet"], "starts_relaxed": {"by the learned potential": 26, "by DFT": 8}, "in_ωB97X-D3(BJ)": {"parts": [{"part": "Ni", "count": 1, "Hirshfeld_charge_e": 0.78, "Hirshfeld_spin": 0.98}, {"part": "H", "count": 2, "distances_Å": {"Ni–H": 1.798}, "Hirshfeld_charge_e": 0.11, "Hirshfeld_spin": 0.01}], "angles_degrees": {"H–Ni–H": [25]}, "zero_point_energy_eV": 0.401, "harmonic_wavenumbers_cm⁻¹": "1198 1413 3858", "atoms_Å": "Ni 0.000 0.000 0.000; H 0.873 -1.338 0.825; H 1.328 -0.717 0.978"}}, {"species": "NiH2⁻", "spin": "doublet", "⟨S²⟩_in_ωB97M-V": 0.76, "spins_relaxed": ["doublet", "quartet"], "starts_relaxed": {"by the learned potential": 22, "by DFT": 8}, "in_ωB97X-D3(BJ)": {"parts": [{"part": "Ni", "count": 1, "Hirshfeld_charge_e": -0.43, "Hirshfeld_spin": 1.01}, {"part": "H", "count": 2, "distances_Å": {"Ni–H": 1.586}, "Hirshfeld_charge_e": -0.28, "Hirshfeld_spin": -0.01}], "angles_degrees": {"H–Ni–H": [180]}, "zero_point_energy_eV": 0.272, "harmonic_wavenumbers_cm⁻¹": "654 655 1454 1626", "atoms_Å": "Ni 0.000 0.000 0.000; H -0.792 -1.358 -0.211; H 0.796 1.355 0.218"}}], "notes_on_the_results": {"doubts": ["The methods disagree on the spin of NiH2: the singlet is lower in B2GP-PLYP-D3(BJ), by up to 0.54 eV. The relaxed NiH2 is taken as the triplet in every method.", "In the reference determinant of B2GP-PLYP-D3(BJ), NiH is a mixture of spins (⟨S²⟩ is 1.41, against 0.75 for a pure doublet), which makes B2GP-PLYP-D3(BJ) less sure.", "The methods disagree on the spin of NiH⁻: the singlet is lower in B2GP-PLYP-D3(BJ), by up to 0.58 eV. The relaxed NiH⁻ is taken as the triplet in every method.", "In ωB97M-V, NiH2⁺ at the neutral's structure is a mixture of spins (⟨S²⟩ is 1.18, against 0.75 for a pure doublet), and no energy is corrected for that.", "In B2GP-PLYP-D3(BJ), NiH2⁻ at the neutral's structure slid away from the electronic state that it started in.", "In B2GP-PLYP-D3(BJ) the adiabatic affinity is above the vertical detachment energy, by up to 0.15 eV in electronic energy, which a method's own lowest structures and states couldn't give. These are single points on ωB97X-D3(BJ)'s, so at least one of the two values is poor there."]}, "run_times": ["search over shapes, conformers and spins, with the learned potential OrbMol-v2, 2 runs (2 to 3 atoms): 8 to 15 s each on 4 vCPUs (AMD EPYC, Intel Xeon).", "ωB97X-D3(BJ) relaxations of a neutral species, with its vibrations, and its single points in four functionals and with spin–orbit coupling, and its ions at that structure, its Hartree–Fock orbitals and its dipole in small fields, in PySCF, 3 runs (1 to 3 atoms): 6 to 198 s each on 4 vCPUs (AMD EPYC, Intel Xeon).", "CCSD(T) in a quadruple-zeta basis, in PySCF, 9 runs (1 to 3 atoms): 4 to 81 s each on 4 vCPUs (AMD EPYC, Intel Xeon).", "search over the ions' shapes, conformers and spins, with the learned potential OrbMol-v2 (3 atoms): 29 s on 4 vCPUs (AMD EPYC).", "ωB97X-D3(BJ) relaxations of a cation, with its vibrations, and its single points in four functionals and with spin–orbit coupling, in PySCF, 3 runs (1 to 3 atoms): 4 to 156 s each on 4 vCPUs (AMD EPYC, Intel Xeon).", "ωB97X-D3(BJ) relaxations of an anion, with its vibrations, and its single points in four functionals and with spin–orbit coupling, in PySCF, 3 runs (1 to 3 atoms): 4 to 116 s each on 4 vCPUs (AMD EPYC, Intel Xeon)."]}